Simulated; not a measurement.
{"formula": "YAl7N8", "space_group": "Cm", "property": "vacancy", "of": {"defect": "Al vacancy", "site": ["Al", "2a", 0.5066, 0, 0.017], "charge": 0}, "method": {"name": "r²SCAN supercell, relaxed in a fixed cell", "program": "dft", "known_error": "In 25 pure metals the vacancy's energy was 0.3 eV from the measured one on average and up to 1.1 eV off, and five vacancies other than O's in compounds with a gap were 0.2 to 1.1 eV too low; no alloy or metallic compound was checked, and of magnetic compounds only two oxides, whose O vacancies were 0.3 and 0.9 eV too high."}, "notes": ["It is in a supercell of 96 atoms that repeats every 10.2 Å.", "In the compound the chemical potential of Al is at most its element's, and wherever it is lower, the vacancy costs less by as much.", "Only the neutral defect was calculated, though in a crystal with a gap a charged one may cost less.", "An element's sites are numbered in the order in which the structure lists them.", "The remaining notes are on the crystal's structure and ground state.", "The gap in r²SCAN is typically 20 to 30% too narrow, by our tests."], "caution": "Some of these results are doubtful; see the notes after them.", "structure": {"cell": {"a": 10.182, "b": 6.377, "c": 7.505, "beta": 132.21}, "sites": [["Y", "2a", 0, 0, 0], ["Al", "2a", 0.0957, 0, 0.6747], ["Al", "2a", 0.5066, 0, 0.017], ["Al", "2a", 0.5782, 0, 0.6701], ["Al", "4b", 0.2526, 0.2555, 0.5069], ["Al", "4b", 0.3453, 0.2474, 0.1841], ["N", "2a", 0.219, 0, 0.0078], ["N", "2a", 0.285, 0, 0.6752], ["N", "2a", 0.7011, 0, 0.0124], ["N", "2a", 0.7467, 0, 0.6391], ["N", "4b", 0.0348, 0.2706, 0.1953], ["N", "4b", 0.4445, 0.2547, 0.5126]], "relaxed_in": "r²SCAN", "starting_structure": "an ordered model of a disordered alloy, made by putting other elements into a structure from the Materials Project or the Crystallography Open Database and relaxing it with the learned potential PET-OMat"}, "values": {"formation_energy_with_its_atom_put_in_its_element_eV": 7.39, "the_same_with_no_atom_moved_eV": 10.16, "element_as": "fcc Al (space group Fm-3m)", "change_of_net_moment_muB": 1.0}, "ground_state": {"method": "r²SCAN", "program": "dft", "energy_above_hull_meV_per_atom": 152, "magnetic_order": "none"}, "notes_on_the_results": {"notes": ["Of the sites that DFT relaxed, the cheapest is Al2.", "Relaxing moves the nearest atoms: 4 N by between 0.27 Å inwards and 0.40 Å outwards. That counts only the distance from the site, and the whole move is up to 0.82 Å. The distances that shorten by 0.4 Å or more, to under 3.6 Å, are 1 N–Y from 3.11 to 2.46 Å, 1 N–N from 2.93 to 1.39 Å, 1 N–Y from 3.79 to 3.20 Å, 4 Al–N from 3.56 to 2.89 Å and 2 Al–N from 3.59 to 3.15 Å.", "The crystal's gap in r²SCAN is 3.78 eV, and the vacancy leaves 2.0 electrons in it, about 0.4 eV above the valence band, and 1.0 empty states in it, about 1.7 eV above the valence band. Further filled levels lie up to about 0.2 eV above the valence band.", "Many real oxides, nitrides and halides trap a hole on one or two anions beside a cation's vacancy, and a functional without exact exchange tends to spread it. So such a vacancy's empty levels may lie much deeper in the gap, and nothing here shows that it is a shallow acceptor.", "A learned potential (PET-OMat) gave DFT its first guesses, and found no other low minimum by pushing the atoms around this vacancy. From the undistorted crystal, DFT reached the same energy. Eight further starting structures for DFT, on two of the sites, had a new bond between two of the vacancy's anions. Those gave no clearly lower form. Also relaxed: Al4 from its first guess, 0.17 eV higher (its largest move is N's 0.82 Å, its shortest new contact is N–N at 1.38 Å and its highest filled level lies about 0.6 eV above the valence band); Al2 from a starting structure with bonded anions, 2.31 eV higher (its largest move is N's 2.25 Å, its shortest new contact is N–N at 1.39 Å and its highest filled level lies about 1.4 eV above the valence band); Al4 from a starting structure with bonded anions, 2.39 eV higher (its largest move is N's 1.50 Å, its shortest new contact is N–N at 1.50 Å and its highest filled level lies about 0.7 eV above the valence band); Al4 from a starting structure with bonded anions, 2.46 eV higher; Al2 from a starting structure with bonded anions, 2.51 eV higher. Further sites were relaxed only with that potential, which puts Al5, Al1 and Al3 higher, though it can misrank them."]}, "run_times": {"this_property": ["The learned potential PET-OMat, relaxations of a supercell with a vacancy (95 atoms, 5 defect positions): 2.1 min on 16 vCPUs (AMD EPYC).", "r²SCAN relaxation in a fixed cell, 25 runs (6 k-points): from 26 s (96 atoms, 5 steps) to 83 s (95 atoms, spin-polarised, 7 steps) on 16 vCPUs (AMD EPYC), summing to 21 min.", "r²SCAN single point, 27 runs (95 atoms, spin-polarised): from 21 s (6 k-points) to 61 s (3×3×3 k-mesh) on 16 vCPUs (AMD EPYC), summing to 15 min.", "r²SCAN single point, 2 runs (16 atoms): 7 s (36 k-points) and 15 s (162 k-points) on 4 vCPUs (AMD EPYC).", "Together these used 10 vCPU-hours.", "Its runs, timed or not, include those on the perfect crystal, but not any shared ones behind its element's energy."]}}